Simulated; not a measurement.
{"formula": "Cr3GaN", "space_group": "P2_1/m", "property": "Bader charges", "method": {"name": "r²SCAN, with Bader's analysis of the density", "program": "our DFT code", "known_error": "In our tests on over 100 crystals, our DFT code's and VASP's mean charges of an element differed by 0.01 e in the median, and by about 0.3 e at most, in perchlorates, where our DFT code's match a calculation with all the electrons."}, "notes": ["Sites are numbered by element in the order of the structure's list, and are given only where an element's atoms differ by 0.05 e or more.", "A Bader charge is not an oxidation state: in a salt it's usually smaller, and in an alloy it also counts how the atoms share the space.", "Our own script averages the atoms' charges, and gives any maximum of the density on a bond between two like atoms of a non-metal or metalloid to those atoms.", "Electrons between the atoms, as in an electride, count as an atom's unless the density has a maximum there.", "The remaining notes are on the crystal's structure and ground state.", "r²SCAN can give a metal moments that are too large, or that the real one lacks, and can choose the wrong order.", "r²SCAN's large moments on Cr made several metals' volumes over 5% too large in our tests."], "caution": "The crystal's structure or ground state is in some doubt; see the notes after the results.", "structure": {"cell": {"a": 2.823, "b": 8.069, "c": 5.551, "beta": 104.27}, "sites": [["Cr", "2e", 0.0817, 0.25, 0.0461], ["Cr", "4f", 0.3891, 0.0345, 0.7342], ["Ga", "2e", 0.7555, 0.25, 0.4845], ["N", "2a", 0, 0, 0]], "relaxed_in": "r²SCAN", "starting_structure": "a calculated one from the Alexandria database"}, "values": {"mean_charges_e": {"Cr": 0.79, "Ga": -0.72, "N": -1.64}, "charges_of_unlike_sites_e": {"Cr1": 0.73, "Cr2": 0.82}, "mean_basin_volumes_Å3": {"Cr": 11.4, "Ga": 17.2, "N": 10.0}}, "ground_state": {"method": "r²SCAN", "program": "our DFT code", "energy_above_hull_meV_per_atom": 62, "magnetic_order": "antiferromagnetic"}, "notes_on_the_results": {"notes": ["The remaining notes are on the crystal's structure and ground state.", "The crystal's relaxation began in space group Cmcm with 10 atoms in the primitive cell, and didn't keep that symmetry.", "Another structure of this formula, one from the Materials Project in space group P-4m2, lies 18 meV per atom below the crystal.", "Against the structure on which the magnetic orders were first compared, the lowest one's relaxation strains the crystal by up to 3.1% and shifts atoms by up to 0.18 Å."]}, "run_times": {"this_property": ["Our DFT code, r²SCAN single point with Bader charges (20 atoms, 360 k-points, spin-polarised): 2.3 min on 16 vCPUs (Intel Xeon)."]}}